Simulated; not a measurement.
{"formula": "Nb4C3S", "space_group": "P6_3/mmc", "property": "relaxed structure and formation energy", "method": {"name": "r²SCAN", "program": "dft", "known_error": "On alloys and other crystals with few anions or none in our tests, it missed measured formation enthalpies by 0.05 eV per atom and volumes by 1.5% on average. Its competing phases and elements may have used any of our builds. Put on one zero, their energies agreed within 0.13 meV per atom in nine of ten, but about one magnetic run in fifty ended in another state."}, "notes": ["A learned potential took the relaxation's first steps, and DFT finished it. No distortion of lower symmetry was looked for, except any that an order of spins or orbitals brings, so the crystal may be unstable against one.", "The hull is built from a list of measured and predicted phases of these elements, in the same method. Most of those were relaxed by a learned potential and then loosely by DFT, which in a few left the potential's cell as it was.", "In our tests the cohesive energies of 22 transition metals missed by 0.4 eV per atom on average, and a compound carries its elements' errors in proportion.", "The states at the Fermi level are averaged over about 0.1 eV.", "A label such as Nb1 counts that element's sites, in the structure's order.", "The formation energy is relative to bcc Nb, graphite and orthorhombic S₈.", "Our list of phases has no other structure of this formula, so none was compared."], "structure": {"cell": {"a": 3.209, "c": 22.271}, "sites": [["Nb", "4e", 0, 0, 0.1679], ["Nb", "4f", "1/3", "2/3", 0.0597], ["C", "2a", 0, 0, 0], ["C", "4f", "1/3", "2/3", 0.6158], ["S", "2c", "1/3", "2/3", 0.25]], "relaxed_in": "r²SCAN", "before_relaxation": {"source": "a calculated one from the Open Quantum Materials Database", "space_group": "P6_3/mmc", "cell": {"a": 3.216, "c": 22.459}, "sites": [["Nb", "4e", 0, 0, 0.1679], ["Nb", "4f", "1/3", "2/3", 0.0595], ["C", "2a", 0, 0, 0], ["C", "4f", "1/3", "2/3", 0.6157], ["S", "2c", "1/3", "2/3", 0.25]]}}, "values": {"formation_energy_eV_per_atom": -0.78, "energy_above_hull_meV_per_atom": 36, "cohesive_energy_eV_per_atom": 7.22, "band_gap_eV": 0.0, "states_at_fermi_level_per_eV_per_atom": 0.34, "unenhanced_sommerfeld_coefficient_mJ_per_K2_per_mol_of_atoms": 0.8, "density_g_per_cm3": 7.35, "volume_Å3_per_atom": 12.41, "magnetic_order": "none", "dimensions_of_bonding": 3, "is_polar": false, "nearest_neighbours_Å": {"Nb–C": 2.19, "Nb–S": 2.6}, "neighbours": {"Nb1": "3 C at 2.19 Å, 3 S at 2.60 Å and 9 Nb (3 at 3.04 and 6 at 3.21 Å) [NbC₃S₃ octahedron, angles 76 to 94°]", "Nb2": "6 C (3 at 2.23 and 3 at 2.28 Å) and 12 Nb (3 at 3.04, 6 at 3.21 and 3 at 3.24 Å) [NbC₆ octahedron]", "C1": "6 Nb at 2.28 Å", "C2": "6 Nb (3 at 2.19 and 3 at 2.23 Å)", "S": "6 Nb at 2.60 Å"}, "lowest_mixture_of_other_formulas": [{"formula": "Nb6C5", "space_group": "P3_112", "share_of_atoms": 0.764, "formation_energy_eV_per_atom": -0.702, "structure_is_by_analogy": true}, {"formula": "Nb2S3", "space_group": "P6_322", "share_of_atoms": 0.208, "formation_energy_eV_per_atom": -1.341, "structure_is_from": "our own calculations"}, {"formula": "C", "share_of_atoms": 0.028}], "energy_above_that_mixture_meV_per_atom": 36}, "notes_on_the_results": {"notes": ["Through its 3 C and 3 S, Nb1 shares a face with 1 Nb, edges with 9 Nb, and corners with 9 Nb (Nb–C/S–Nb 138 to 178°). Through its 6 C, Nb2 shares edges with 12 Nb, and corners with 6 Nb (Nb–C–Nb 178 to 180°).", "No lower state came from starting with parallel or opposed spins."]}, "run_times": {"relaxation_and_ground_state": ["The learned potential PET-MAD, first guess at the structure, which DFT may not use (16 atoms): 12 s on 4 vCPUs (AMD EPYC).", "r²SCAN single point, 9 runs (16 atoms): from 7 s (242 k-points, light settings) to 27 s (242 k-points, spin-polarised, light settings) on 4 vCPUs, summing to 2.5 min.", "r²SCAN single point, 3 runs (spin-polarised, light settings): from 7 s (16 atoms, 242 k-points) to 33 s (32 atoms, 144 k-points) on 16 vCPUs, summing to 70 s.", "r²SCAN relaxation, 2 runs (16 atoms): 14 s (675 k-points, 4 steps) and 24 s (288 k-points, 6 steps) on 16 vCPUs (Intel Xeon).", "r²SCAN single point with band energies (16 atoms, 288 k-points, bands at 106 k-points): 16 s on 16 vCPUs (Intel Xeon).", "Together these used 44 vCPU-minutes."]}}